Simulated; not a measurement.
{"formula": "RbHg2O2", "space_group": "P-1", "property": "effective masses", "method": {"name": "r²SCAN without spin–orbit coupling or phonons, as the bare bands' conductivity masses, averaged over each edge's carriers at 300 K", "program": "The DFT code and BoltzTraP2 26.3.1", "known_error": "In our tests against HSE06 with spin–orbit coupling, r²SCAN's mean masses were 8% off for the electrons of 12 semiconductors and 13% off for the holes of nine, which were mostly too light."}, "notes": ["A carrier's mass is the harmonic mean over directions.", "The distance to the next band is the least at one k-point, among the states within 0.1 eV of the edge.", "Spin–orbit coupling on its heavy atoms can change the masses markedly.", "Coordinates of k are in the reciprocal axes of the conventional cell.", "The remaining notes are on the crystal's structure and ground state.", "The gap in r²SCAN is typically 20 to 30% too narrow, by our tests."], "caution": "Some of these results are doubtful; see the notes after them.", "structure": {"cell": {"a": 5.976, "b": 6.11, "c": 7.064, "alpha": 71.61, "beta": 87.96, "gamma": 68.82}, "sites": [["Rb", "2i", 0.1914, 0.1647, 0.0635], ["Hg", "2i", 0.1478, 0.1947, 0.5464], ["Hg", "2i", 0.4121, 0.6273, 0.6222], ["O", "2i", 0.0379, 0.5365, 0.7041], ["O", "2i", 0.3291, 0.8884, 0.7835]], "relaxed_in": "r²SCAN", "starting_structure": "a calculated one from the Alexandria database"}, "values": {"electron_mass_mₑ": 0.85, "electron_masses_by_direction_mₑ": {"at 19° from c": 0.5, "at 12° from a": 0.76, "at 22° from the normal to the ac plane": 4.6}, "electron_density_of_states_mass_mₑ": 1.5, "effective_density_of_conduction_states_at_300_K_per_cm3": 4.8e+19, "conduction_bottom_at": "near k = (−0.03, 0.06, 0.43)", "distance_to_the_next_conduction_band_eV": 1.18, "hole_mass_mₑ": 2.6, "hole_masses_by_direction_mₑ": {"at 7° from a": 0.95, "at 19° from the normal to the ac plane": 13, "normal to the ab plane": 26}, "hole_density_of_states_mass_mₑ": 7.4, "effective_density_of_valence_states_at_300_K_per_cm3": 5e+20, "valence_top_at": "zone-boundary point k = (0.5, 0, −0.5)", "distance_to_the_next_valence_band_eV": 0.12}, "ground_state": {"method": "r²SCAN", "program": "dft", "energy_above_hull_meV_per_atom": 43, "magnetic_order": "none"}, "notes_on_the_results": {"notes": ["HSE06 puts the conduction bottom at zone-boundary point k = (0, 0, 0.5), so the electrons' masses may differ from these."]}, "run_times": {"this_property": ["r²SCAN single point with band energies, 5 runs (10 atoms, 48 k-points): from 6 s (bands at 123 k-points) to 20 s (bands at 320 k-points) on 16 vCPUs (Intel Xeon), summing to 60 s.", "BoltzTraP2, band interpolation and Boltzmann transport (10 atoms, 4 bands, 624 irreducible k-points): 7 s on 4 vCPUs (AMD EPYC).", "Together these used 16 vCPU-minutes."]}}